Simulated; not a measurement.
{"formula": "KIn3Br4", "space_group": "P2/c", "property": "Bader charges", "method": {"name": "r²SCAN+rVV10, with Bader's analysis of the density", "program": "our DFT code", "known_error": "In our tests on over 100 crystals, our DFT code's and VASP's mean charges of an element differed by 0.01 e in the median, and by about 0.3 e at most, in perchlorates, where our DFT code's match a calculation with all the electrons."}, "notes": ["A Bader charge is not an oxidation state: in a salt it's usually smaller, and in an alloy it also counts how the atoms share the space.", "Our own script averages the atoms' charges, and gives any maximum of the density on a bond between two like atoms of a non-metal or metalloid to those atoms.", "The remaining notes are on the crystal's structure and ground state.", "The gap of a halide in r²SCAN+rVV10 is typically 25 to 35% too narrow, by our tests."], "caution": "The crystal's structure or ground state is in some doubt; see the notes after the results.", "values": {"mean_charges_e": {"K": 0.83, "In": 0.69, "Br": -0.73}, "mean_basin_volumes_Å3": {"K": 21.4, "In": 30.7, "Br": 38.1}}, "structure": {"cell": {"a": 8.297, "b": 8.273, "c": 7.944, "beta": 102.81}, "sites": [["K", "2e", 0, 0.1173, 0.25], ["In", "2e", 0, 0.6679, 0.25], ["In", "2f", 0.5, 0.3848, 0.25], ["In", "2f", 0.5, 0.8239, 0.25], ["Br", "4g", 0.2919, 0.0784, 0.045], ["Br", "4g", 0.2044, 0.4175, 0.4532]], "relaxed_in": "r²SCAN+rVV10", "starting_structure": "a calculated one from the Alexandria database"}, "ground_state": {"method": "r²SCAN+rVV10", "program": "our DFT code", "energy_above_hull_meV_per_atom": 40, "magnetic_order": "none"}, "notes_on_the_results": {"notes": ["The remaining notes are on the crystal's structure and ground state.", "The crystal's relaxation moved far from the starting structure."]}, "run_times": {"this_property": ["Our DFT code, r²SCAN+rVV10 single point with Bader charges (16 atoms, 90 k-points): 21 s on 16 vCPUs (Intel Xeon)."]}}